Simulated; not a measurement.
{"formula": "HoCu3Fe4O12", "space_group": "Im-3", "property": "electric field gradients and quadrupole couplings", "method": {"name": "r²SCAN+U (U = 3 eV on Cu and 2.5 eV on Fe)", "program": "our DFT code", "known_error": "In our tests on 74 crystals, none a known magnet or with a U, 83 quadrupole couplings lay typically 10% from the measured ones, but small ones can be far off, and in four salts with nearly degenerate d orbitals Fe's Mössbauer splittings were mostly 1.6 to 3 times too large."}, "notes": ["The gradients are for atoms at rest. Vzz is the tensor's principal value of largest size. A coupling is the size of eQVzz/h, for the isotope's tabulated quadrupole moment Q (Stone, IAEA, INDC(NDS)-0833, 2021).", "The gradients are those of the magnetic state, whose order, uneven filling of the orbitals or slight distortion can give a site a gradient or an asymmetry that the structure's symmetry forbids. Where it makes a site's atoms differ, the largest is given. An NQR line leaves out the hyperfine field of that order, which would split it.", "Any hyperfine field from the 4f moments of Ho is left out.", "The remaining notes are on the crystal's structure and ground state.", "The measured crystal that matches it was made under high pressure, and may be only metastable at normal pressure.", "Ho is calculated as trivalent, with its 4f electrons held in the core, so their moment and levels are left out. Its PAW file is pslibrary's, regenerated with an added f projector that was set by agreement with VASP.", "In our tests on oxides, the gap in r²SCAN with a U missed measured ones by 0.5 eV on average, and was about as often too wide as too narrow.", "r²SCAN+U can choose the wrong magnetic order, or give one to a crystal that really has none."], "caution": "Some of these results are doubtful; see the notes after them.", "structure": {"cell": {"a": 7.359}, "sites": [["Ho", "2a", 0, 0, 0], ["Cu", "6b", 0, 0.5, 0.5], ["Fe", "8c", 0.25, 0.25, 0.25], ["O", "24g", 0, 0.1649, 0.307]], "relaxed_in": "r²SCAN+U (U = 3 eV on Cu and 2.5 eV on Fe)", "starting_structure": "a measured one from the Crystallography Open Database"}, "values": {"sites": {"Ho": {"Vzz_1e21_V_per_m2": 0.0}, "Cu": {"Vzz_1e21_V_per_m2": -12.8, "asymmetry": 0.33, "Vzz_axis": "along ⟨100⟩", "isotope": "63Cu", "quadrupole_coupling_size_MHz": 68.2, "highest_NQR_line_MHz": 34.7}, "Fe": {"Vzz_1e21_V_per_m2": -1.08, "asymmetry": 0.0}, "O": {"Vzz_1e21_V_per_m2": 8.29, "asymmetry": 0.94, "isotope": "17O", "quadrupole_coupling_size_MHz": 5.13, "highest_NQR_line_MHz": 1.37}}}, "ground_state": {"method": "r²SCAN+U", "program": "our DFT code", "energy_above_hull_meV_per_atom": 51, "magnetic_order_without_4f_moments": "antiferromagnetic"}, "notes_on_the_results": {"notes": ["By Löwdin's projections, Cu's d orbitals hold 9.22 electrons, and dxy + dx²−y² − (dxz + dyz)/2 − dz² is −0.68, with z along the axis of Vzz. These counts move charge from anions to cations, so they compare only between sites with like neighbours, and to about 0.03 electron. A positive imbalance makes Vzz more positive, but uneven p orbitals, which aren't counted, often outweigh it.", "Where the asymmetry is near 1, Vzz's sign and axis say little.", "The remaining notes are on the crystal's structure and ground state.", "The electrons with a U may settle in several states, and this is the lowest that a search found in this cell."]}, "run_times": {"this_property": ["Our DFT code, r²SCAN+U single point with electric field gradients (40 atoms, 5×5×5 k-mesh, spin-polarised): 17 s on 16 vCPUs (AMD EPYC).", "Our DFT code, r²SCAN+U single point (40 atoms, 5×5×5 k-mesh, spin-polarised): 32 s on 16 vCPUs (AMD EPYC).", "Together these used 13 vCPU-minutes."]}}